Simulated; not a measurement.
{"formula": "La3YO6", "space_group": "Ia-3", "property": "core-level shift in X-ray photoemission", "of": {"line": "La 3d", "reference": "fcc lanthanum, in space group 225"}, "method": {"name": "r²SCAN without spin–orbit coupling, with a core electron taken out of one atom in a supercell of 40 atoms, and the valence electrons relaxed (ΔSCF). Our own script subtracts the reference crystal's result", "program": "VASP 6.6.1, with our DFT code and pydefect 0.10.1 for a charged supercell's images", "known_error": "We have set no line of La against a measurement, and it may miss by more than other elements' did. In our tests on 16 lines of oxides with a gap, 11 shifts were 0.4 to 1.5 eV above the measured ones, by 1.1 on average, and the others, which were Ti's and those of the narrow-gap Bi₂O₂Se, were up to 0.8 below them."}, "notes": ["The hole leaves the supercell charged. The screening part includes a correction of +0.59 eV for its periodic images, with the electrons' permittivity of 4.0 that our DFT code gives in r²SCAN.", "Counted from the valence band's top, as the known error's measurements of such crystals are too, a shift tells as much of that top as of the atom's charge. Counted from the Fermi level, as most spectra are, the line would lie higher by up to that top's real distance from the conduction band. The top is r²SCAN's, whose error differs between kinds of state, so a small shift between two crystals with unlike tops may be the functional's.", "A real line of La is often split, since a hole can change the filling of the f shell or couple to it, and this gives only one energy for it. The shell needn't screen the hole here as it does in the reference, which can itself shift the line by 1 eV or more. In our tests, a second code's shift was 0.7 eV lower than VASP's for La in LaN, and 1.2 for Ce in CeO₂.", "A positive shift is a higher binding energy than the reference's. The initial-state part is from the level's depth in the ground state, and the screening part is positive where the hole is screened less well than in the reference. Satellites, vibrations and surfaces are left out.", "The level's depth is from the crystal's own cell, and the screening part from two runs of the supercell with the same settings, with the hole and without. There the hole's atom is a species of its own, and the others may have softer PAW files.", "The reference was calculated at its structure as relaxed in r²SCAN.", "The remaining notes are on the crystal's structure and ground state.", "The gap in r²SCAN is typically 20 to 30% too narrow, by our tests."], "structure": {"cell": {"a": 11.192}, "sites": [["La", "24d", 0.2815, 0, 0.25], ["Y", "8a", 0, 0, 0], ["O", "48e", 0.0954, 0.1343, 0.6266]], "relaxed_in": "r²SCAN", "starting_structure": "an ordered model of a disordered alloy, made by putting other elements into a structure from the Materials Project or the Crystallography Open Database and relaxing it with the learned potential PET-OMat"}, "values": {"binding_energy_shift_eV": 0.34, "initial_state_part_eV": -3.89, "screening_part_eV": 4.23, "counted_from": "the valence band's top", "reference_counted_from": "the Fermi level"}, "ground_state": {"method": "r²SCAN", "program": "our DFT code", "energy_above_hull_meV_per_atom": 23, "magnetic_order": "none"}, "notes_on_the_results": {"notes": ["Only the shift is given, since we have no measured line of the reference to set a scale.", "The remaining notes are on the crystal's structure and ground state.", "Another structure of this formula, one built by analogy in space group R-3, lies 20 meV per atom below the crystal."]}, "run_times": {"this_property": ["Our DFT code, r²SCAN DFPT permittivity and Born charges with their ground state (40 atoms, 3×3×3 k-mesh, further k-points of its own for the field's response): 48 s on 16 vCPUs (AMD EPYC).", "pydefect, image-charge correction: 2 s on 4 vCPUs (Intel Xeon).", "Its runs, timed or not, include those on its reference."]}}